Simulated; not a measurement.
{"formula": "LaMg3Zn3", "space_group": "P6_3/m", "property": "relaxed structure and formation energy", "method": {"name": "r²SCAN", "program": "dft", "known_error": "On alloys and other crystals with few anions or none in our tests, it missed measured formation enthalpies by 0.05 eV per atom and volumes by 1.5% on average. Its competing phases and elements may have used any of our builds. Put on one zero, their energies agreed within 0.13 meV per atom in nine of ten, but about one magnetic run in fifty ended in another state."}, "notes": ["A learned potential took the relaxation's first steps, and DFT finished it. No distortion of lower symmetry was looked for, except any that an order of spins or orbitals brings, so the crystal may be unstable against one.", "The hull is built from a list of measured and predicted phases of these elements, in the same method. Most of those were relaxed by a learned potential and then loosely by DFT, which in a few left the potential's cell as it was.", "The states at the Fermi level are averaged over about 0.1 eV.", "The formation energy is relative to double hcp La, hcp Mg and hcp Zn.", "Our list of phases has no other structure of this formula, so none was compared."], "values": {"formation_energy_eV_per_atom": -0.154, "energy_above_hull_meV_per_atom": 94, "cohesive_energy_eV_per_atom": 2.08, "band_gap_eV": 0.0, "states_at_fermi_level_per_eV_per_atom": 0.56, "unenhanced_sommerfeld_coefficient_mJ_per_K2_per_mol_of_atoms": 1.32, "density_g_per_cm3": 4.49, "volume_Å3_per_atom": 21.56, "magnetic_order": "none", "dimensions_of_bonding": 3, "is_polar": false, "nearest_neighbours_Å": {"Mg–Zn": 2.74, "La–Zn": 3.08}, "neighbours": {"La": "9 Zn (3 at 3.08 and 6 at 3.11 Å) and 3 Mg at 3.53 Å", "Mg": "4 Zn (1 at 2.74, 1 at 2.82 and 2 at 2.95 Å), 4 Mg at 3.15 Å and 1 La at 3.53 Å", "Zn": "4 Mg (1 at 2.74, 1 at 2.82 and 2 at 2.95 Å), 2 Zn at 2.81 Å and 3 La (1 at 3.08 and 2 at 3.11 Å)"}, "lowest_mixture_of_other_formulas": [{"formula": "LaMg8Zn4", "space_group": "I4/mmm", "share_of_atoms": 0.531, "formation_energy_eV_per_atom": -0.171, "structure_is_from": "Alexandria"}, {"formula": "LaMgZn2", "space_group": "Fm-3m", "share_of_atoms": 0.286, "formation_energy_eV_per_atom": -0.341, "structure_is_from": "the Materials Project"}, {"formula": "LaMgZn4", "space_group": "P6/mmm", "share_of_atoms": 0.184, "formation_energy_eV_per_atom": -0.329, "structure_is_by_analogy": true}], "energy_above_that_mixture_meV_per_atom": 94}, "structure": {"cell": {"a": 8.649, "c": 4.658}, "sites": [["La", "2c", "1/3", "2/3", 0.25], ["Mg", "6h", 0.2592, 0.0322, 0.25], ["Zn", "6h", 0.4673, 0.3973, 0.25]], "relaxed_in": "r²SCAN", "before_relaxation": {"source": "a calculated one from the Alexandria database", "space_group": "P6_3/m", "cell": {"a": 8.57, "c": 4.793}, "sites": [["La", "2c", "1/3", "2/3", 0.25], ["Mg", "6h", 0.2499, 0.025, 0.25], ["Zn", "6h", 0.4715, 0.3947, 0.25]]}}, "notes_on_the_results": {"notes": ["No lower state came from starting with parallel or opposed spins."]}, "run_times": {"relaxation_and_ground_state": ["The learned potential PET-MAD, first guess at the structure, which DFT may not use (14 atoms): 13 s on 4 vCPUs (AMD EPYC).", "r²SCAN single point, 6 runs (14 atoms): from 14 s (128 k-points, light settings) to 41 s (128 k-points, spin-polarised, light settings) on 4 vCPUs (Intel Xeon), summing to 2.5 min.", "r²SCAN single point, 3 runs: from 6 s (14 atoms, 396 k-points) to 18 s (28 atoms, 64 k-points, spin-polarised, light settings) on 16 vCPUs (AMD EPYC), summing to 33 s.", "r²SCAN relaxation, 2 runs (14 atoms): 9 s (200 k-points, 5 steps) and 12 s (396 k-points, 6 steps) on 16 vCPUs.", "r²SCAN single point with band energies (14 atoms, 225 k-points, bands at 108 k-points): 11 s on 16 vCPUs (AMD EPYC).", "Together these used 28 vCPU-minutes."]}}